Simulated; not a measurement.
{"formula": "La2MgPt2Al3", "space_group": "Cm", "property": "plasma frequency and Fermi velocity", "method": {"name": "r²SCAN", "program": "The DFT code and BoltzTraP2 26.3.1", "known_error": "In our tests on 28 metals, its plasma frequencies missed the measured ones by 13% in the median and were mostly too high, most of all in the magnets Fe and FeSn, at 1.7 and 2.6 times the measured."}, "notes": ["BoltzTraP2 interpolated the bands from 353 irreducible k-points. The sums over the Fermi surface are at 300 K, without spin–orbit coupling. The plasma frequency is Drude's, unscreened. All electrons are taken to have one mean free path λ, which isn't calculated. Correlations that make electrons heavier are left out."], "structure": {"cell": {"a": 11.113, "b": 4.284, "c": 7.328, "beta": 89.78}, "sites": [["La", "2a", 0, 0, 0], ["La", "2a", 0.1158, 0, 0.5126], ["Mg", "2a", 0.3957, 0, 0.3154], ["Pt", "2a", 0.2719, 0, 0.0044], ["Pt", "2a", 0.8337, 0, 0.5207], ["Al", "2a", 0.3869, 0, 0.7058], ["Al", "2a", 0.7226, 0, 0.2027], ["Al", "2a", 0.7237, 0, 0.8241]], "relaxed_in": "r²SCAN", "starting_structure": "a calculated one from the Open Quantum Materials Database"}, "values": {"plasma_frequency_eV": 3.29, "rms_fermi_velocity_1e5_m_per_s": 3.29, "resistivity_times_mean_free_path_1e-16_ohm_m2": 17.3, "lowest_plasma_frequency_eV": 2.74, "highest_plasma_frequency_eV": 3.78, "resistivity_times_mean_free_path_along_best_axis_1e-16_ohm_m2": 14.1, "resistivity_times_mean_free_path_along_worst_axis_1e-16_ohm_m2": 24.6}, "ground_state": {"method": "r²SCAN", "program": "dft", "energy_above_hull_meV_per_atom": 26, "magnetic_order": "none"}, "notes_on_the_results": {"notes": ["The plasma frequency is 3.78 eV along b, 3.27 at 7° from the normal to the bc plane and 2.74 at 7° from c, with a root mean square of 3.29. On their own k-mesh, these sums have 0.83 states per eV and atom at the Fermi level.", "The resistivity times λ is 14.1 × 10⁻¹⁶ Ω m² along b, 16.2 at 11° from the normal to the bc plane and 24.6 at 11° from c, with a harmonic mean of 17.3."]}, "run_times": {"this_property": ["r²SCAN single point with band energies, 3 runs (8 atoms, 288 k-points): from 10 s (bands at 353 k-points) to 23 s (bands at 320 k-points) on 16 vCPUs (AMD EPYC), summing to 50 s.", "BoltzTraP2, band interpolation and Boltzmann transport, 2 runs (8 atoms, 5 bands): 4 s (148 irreducible k-points) and 4 s (353 irreducible k-points) on 4 vCPUs (AMD EPYC).", "Together these used 14 vCPU-minutes."]}}